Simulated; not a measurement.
{"material": "amorphous Hf₅₉La₄₁ oxide", "family": "amorphous high-κ oxides", "design": {"base": "Hf", "second": "La", "second_percent": 41, "third": null, "third_percent": 0, "fourth": null, "fourth_percent": 0, "nitrogen": 0}, "nominal_atomic_percent": {"Hf": 21.11, "La": 14.67, "O": 64.22}, "method": "The learned potential PET-MAD-S 1.6 cooled 6 melts of about 100 atoms (starting temperature 4400 to 4500 K) at 97 to 300 K/ps, with its pressure corrected to DFT's, to 45% of their starting temperature, and then to 300 K in a few ps. r²SCAN+rVV10 then relaxed each glass's atoms and volume at 0 K. Springs kept the hot anions from pairing. So fast a quench leaves more disorder than a real glass has, and the composition may really crystallise or unmix. VASP then calculated the cells in r²SCAN+rVV10 at one k-point, without spin. A cell counts as relaxed if no force is over 0.15 eV/Å. A learned potential proposes how the ions follow a strain or a field, and directions in which it slides are pinned. That can leave one cell's modulus a fifth too high. The moduli are Voigt's averages, an upper bound. Neighbours are counted within 1.32 times the cation's usual distance to its three nearest anions, and their means are over the cations. The mean bond length averages each kind of bond's median. The formation energy is from the elements' crystals and molecules, whose runs had their own cutoff and k-meshes, with no correction. The electrons' responses are plain r²SCAN's. The spectrum is of independent electrons on a finer mesh, with the empty bands raised by HSE06's shift. Tauc's line is fitted where α is 30,000 to 200,000 per cm, and no gap is given where it ends well below the cells' lowest transitions. The index is at 633 nm, from ε∞ in a finite field, with that spectrum's dispersion.", "check_against_measurements": {"summary": "Against measurements on dense films and bulk glasses of oxides and oxynitrides, this method's mean error, and its root-mean-square error in a change, were: density 1% low and 5% (45 cases); Young's modulus 18% low and 21% (29 cases); index 1% high and 3% (34 cases); dielectric constant κ 3% low and 37% (76 cases); Tauc gap 13% low and 23% (31 cases, and 1 with no value). Over amorphous materials of all sorts, they were 1% high and 2% for 50 bond lengths, and 1% high and 13% for 53 coordination numbers. No formation energy or thermal conductivity was compared.", "properties": {"density": {"bar": "met", "least_change_taken_as_resolved": "12%"}, "Young's modulus": {"bar": "missed, with an error in a change of 21% (23% among films), against a bar of 11% and 64% for predicting no change", "least_change_taken_as_resolved": "26%"}, "refractive index": {"bar": "missed, with an error in a change of 4.1% among films, against a bar of 3.5% and 19% for predicting no change", "least_change_taken_as_resolved": "7%"}, "dielectric constant κ": {"bar": "missed, with an error in a change of 37% (45% among films), against a bar of 15% and 90% for predicting no change", "least_change_taken_as_resolved": "57%"}, "Tauc gap": {"bar": "missed, with an error in a change of 23%, against a bar of 9% and 39% for predicting no change", "least_change_taken_as_resolved": "26%"}, "mean bond length": {"bar": "missed, with an error in a change of 2.7% among films, against a bar of 2% and 22% for predicting no change", "least_change_taken_as_resolved": "4%"}, "mean coordination number": {"bar": "missed, with an error in a change of 13% (15% among films), against a bar of 10% and 69% for predicting no change", "least_change_taken_as_resolved": "17%"}}}, "known_limit": "In the comparison with measurements, five of nine films with much La or Zr had a calculated κ of 1.6 to 1.8 times the measured one, though two of LaLuO₃ had a third too little. So a rise in κ that comes from adding either may not be real.", "density_g_per_cm3": {"mean": 8.028, "standard_error": 0.039, "cells": 6}, "youngs_modulus_gpa": {"mean": 109.589, "standard_error": 3.811, "cells": 6}, "refractive_index": {"mean": 2.073, "standard_error": 0.005, "cells": 4}, "static_dielectric_constant": {"mean": 21.739, "standard_error": 0.959, "cells": 4}, "tauc_gap_ev": {"mean": 5.318, "standard_error": 0.1, "cells": 4}, "mean_coordination": {"mean": 6.636, "standard_error": 0.04, "cells": 6}, "mean_bond_length_angstrom": {"mean": 2.283, "standard_error": 0.006, "cells": 6}, "formation_energy_ev_per_atom": {"mean": -3.758, "standard_error": 0.006, "cells": 6}, "reuss_lower_bound_on_youngs_modulus_gpa": 97.543, "neighbours": {"Hf": {"O": {"number": 6.103, "median_distance_angstrom": 2.09}}, "La": {"O": {"number": 7.398, "median_distance_angstrom": 2.511}}, "O": {"Hf": {"number": 2.003, "median_distance_angstrom": 2.09}, "La": {"number": 1.695, "median_distance_angstrom": 2.511}}}, "spectrum": {"note": "Near and below the gap it includes the defect states that so fast a quench leaves.", "photon_energy_ev": [4.3, 4.8, 5.3, 5.8, 6.3, 6.8, 7.3, 7.8, 8.3], "epsilon_2": [0.0, 0.0, 0.053, 0.329, 1.169, 2.74, 4.265, 4.867, 4.974]}, "notes_on_the_results": {"remarks": ["1 of the 6 melts showed Bragg peaks at first, and ended amorphous only when cooled again, faster.", "HSE06's highest filled and lowest empty levels at Γ, which may be a defect's, lie 5.16, 4.98, 4.93, 4.99 eV apart in the cells. It puts the six levels on each side of the gap 1.10 eV further apart, on average, than r²SCAN does.", "Tauc's line is fitted to the cells' mean r²SCAN spectrum of independent electrons, raised by that much, where α is 30,000 to 200,000 cm⁻¹. α first reaches 10,000 cm⁻¹ at 5.45 eV and 100,000 cm⁻¹ at 6.15 eV.", "The cells' own indices are 2.076, 2.074, 2.081, 2.059, and those cells' mean density is 8.040 g/cm³."]}, "run_times": ["melt and quench on the learned potential PET-MAD-S 1.6 (with VASP's single points, to correct its pressure), 6 runs (98 to 103 atoms): 3,716 to 12,374 s each on 4 vCPUs (AMD EPYC, Intel Xeon).", "r²SCAN+rVV10 relaxation in VASP, 6 runs (98 to 103 atoms): 585 to 4,659 s each on 16 vCPUs (AMD EPYC, Intel Xeon).", "r²SCAN response to a field in VASP, 4 runs (98 to 103 atoms): 1,738 to 3,389 s each on 16 vCPUs (AMD EPYC, Intel Xeon).", "r²SCAN+rVV10 force constants in VASP, 4 runs (98 to 103 atoms): 907 to 2,552 s each on 16 vCPUs (AMD EPYC).", "r²SCAN+rVV10 elastic constants in VASP, 6 runs (98 to 103 atoms): 1,480 to 4,938 s each on 16 vCPUs (AMD EPYC).", "HSE06 levels in VASP, 4 runs (98 to 103 atoms): 347 to 561 s each on 16 vCPUs (AMD EPYC, Intel Xeon).", "r²SCAN optical spectrum in VASP, 4 runs (98 to 103 atoms): 807 to 1,720 s each on 16 vCPUs (AMD EPYC)."]}